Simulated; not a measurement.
{"film": "Mo3Si", "face": "Mo₃Si(110)", "precursor": "MoBr4", "co_reactants": ["SiH3CH3"], "about": "A calculated cycle of thermal atomic layer deposition (ALD), in growth on one face of the film itself, so it says nothing of nucleation on another material. Its values are calculated, and use a measurement only where they say so. The precursor and the process may never have been tried, and volatility wasn't calculated. * marks an adsorbed species, (g) a gas and (s) a solid. Formulas show which atoms are joined, and no multiple bonds.", "caveat": "In rev-vdW-DF2's tests of this slab with Cl, CO and an adatom, a finer k-mesh than the energies' moved an energy of adsorption by up to 0.008 eV (0.5%), a wider cell (where the site was the same) by 0.005 eV (0.3%), and more held layers by 0.05 eV (3.1%), where the percentages are of those energies' mean size.", "series": ["Thermal ALD on Mo₃Si(110) with SiH3CH3, in which the metal's precursor changes", "Thermal ALD on Mo₃Si(110) from MoBr4, in which the co-reactant changes", "Thermal ALD from MoBr4 and SiH3CH3, in which the film or its face changes"], "conditions": "MoBr4 at 10 Pa for 2 s, then SiH3CH3 at 100 Pa for 10 s, each followed by 5 s in vacuum.", "method": {"slab": "The slab was cut from the crystal at rev-vdW-DF2's lattice (a = 4.891 Å), and is 6.7 Å thick, with its lowest 44% of atoms held and Si outermost. In rev-vdW-DF2 it had the lowest surface energy of 15 endings of 5 low-index faces that aren't polar, each in its smallest cell, at chemical potentials midway between those of the film's equilibria with its two neighbouring solids.", "dft": "Plane-wave PAW DFT in our DFT code. Each adsorbed fragment and each step was calculated alone on a slab about 11 to 14 Å wide. Learned potentials proposed poses and paths, and rev-vdW-DF2 gave the structures and the adsorbates' harmonic vibrations. r²SCAN+rVV10, optB88-vdW and RPBE are single points on those. optB88-vdW is close kin to rev-vdW-DF2, so their agreement shows little. RPBE has no dispersion, and can leave a molecule unbound on those structures, which acts as a false barrier to its landing, so its kinetics means little for bulky precursors.", "network": "The steps were listed by rule: the loss of each ligand, the scissions of small fragments, chosen transfers of H and of ligands, and the ways to volatile products. A step outside that list may be faster. A metal complex or silane that any of our cycles doses is taken only in the pose in which it lands, even where a step makes it on the face. Some have a form that is lower by 0.2 to about 2 eV, so such a step can be far too slow. No step here joins C* to C2*, which can matter. ", "rates": "Harmonic transition-state theory, on the adsorbates' own modes less a saddle's lowest, with those under 50 cm⁻¹ raised to that, and ideal gases with their full entropy. There's no tunnelling, and equivalent paths count once. Diffusion and a molecule's landing in its adsorbed state are assumed to have no barrier. An atom joins or leaves a solid, with no barrier, as a bare adatom. On a flat face a lone one usually lies well above the solid, so the last ligand may leave more easily at a real step or island. A metal atom can also do so with one of the face's O, as at a kink, and in a further run with one halogen. Either can give etching, which may or may not be real. Where DFT's layers of a compound film's own elements, or of Al or Zn, gather into islands, atoms also pass straight between those and the solids, which can speed etching as well as growth, though a step's values are a lone adatom's. Other atoms first have to leave theirs.", "simulation": "Our own mean-field rate equations, with 15 sites a nm² and nothing fitted to measurements, ran from the clean face for up to 100 cycles. Residues can go on building up for thousands, so even a growth that isn't marked as still changing may later fall, or stop. By-products never return, one with a metal, Si or B but no C or H leaves no faster than its vapour pressure in that functional allows (where it isn't also a reactant, and the calculated solids and 100 Pa of O2 can make it up; RPBE's is often many powers of ten above the others', and can give false etching), and the face keeps its structure. In a cycle, residues stay on top and block the face, and a solid that their chemical potentials favour is only noted. The precursor was also run by itself, on the steps that all its cycles on this face share, and once more with its metal's carbides, nitrides, oxides and phosphides free to grow and one atomic layer of the film within reach. Any carbon of its own can also become graphite, with no barrier, in a third such run, and in no other. In those three its own O, and its N except on a nitride, are crowded as its other fragments are. No other solid has a surface of its own, so the model can miss the growth of an oxide that ends a real window. The cycles ended sooner only where they repeated exactly, or were very slow to integrate. Any others are marked as still changing if their deposit varied by over 5% plus 0.005 atoms a nm² in the last 30, unless they swing. A swing's mean can depend on the time steps. The metal and each calculated compound of the film's two elements can grow, with no barrier to nucleation or to mixing, though a bare metal atom reaches a compound only through its pure solid, and one atomic layer of the earlier film can react in each cycle, or in the whole of a reactant's run by itself. Many windows rest on that depth. Si or B that nothing takes up stays adsorbed, so its dose limits itself by assumption. Bare foreign adatoms that are under 1e-20 a site name no solid, unless the face also holds islands of them, or bare carbon chains.", "crowding": "A fragment's binding weakens as in DFT's layers of it, or of one with the same two or more atoms other than H, and steeply beyond the densest, which a small cell can make too sharp for a large ligand. Any other, and NH3, is raised by the layer's spreading pressure times its van der Waals footprint, and if it's volatile by at most its binding. Any attraction in DFT's layers is left out, unless single atoms gather into islands. A gas with a calculated vapour pressure counts as volatile above 1e-4 Pa, a sharp switch that can itself start or stop the growth. Only this cycle's own layers lend their curves, so another cycle on this face may crowd the same fragment differently. A molecule that may lie on top of the layer takes almost no room, so one that evaporates slowly can pile up past a layer. A metal complex's saddle is raised as its reactants are, and any other by the mean of its two sides. There are no hydrogen bonds between unlike species, so NH3 and H2O are hindered too much. In 5678 of our rev-vdW-DF2 calculations of a fragment or a saddle in a layer of another, made after this rule was chosen, the mean rise was 0.52 eV, and 0.80 eV by this rule, whose mean error was 0.50 eV (77% of the rises' mean size). 40% of those layers were of O, CO, Cl or F, and 75% on pure metals. A full layer can jam, since a step's products need their whole size in it, which can give a false lack of growth. Growth can be very sensitive to those sizes: making one residue 7% smaller cut one cycle's a hundredfold, and giving fragments that differ only in H their own sizes, in place of one, moved some onsets by over 200 K, in several functionals alike. The model also assumes that H crowds only H, that bare metal atoms crowd only each other, that a co-reactant's own O, N, halogen, Si, B, Al or Zn species crowd only each other (but for O beside a halide or oxide precursor), and that all the rest crowd each other. In DFT's layers those groups do crowd each other. The assumption stands in for a real layer's defects and for reactions on top of it, so the groups' amounts can add up to more than a real face holds. One further run has a single group."}, "checks_against_measurements": ["This model missed our pass mark against published processes (70% of each outcome right, and temperatures within 50 K, better than guessing their median and 75% in order). So did an earlier version, whose cases guided its changes. It ran at its own doses, on flat faces, and is fitted to no case, but wasn't built blind to any. Growth counted, self-limited or not, at any temperature that the paper tried, unless one foreign solid stayed favoured. The figures are rev-vdW-DF2's. Its new cases are too few for a pass. Of 6 processes that grew the metal, it grew it in 3, but all of those are just old cases with one more dose. In 6 that grew an oxide or a nitride, it grew no metal, but nothing else either. For 7 precursors, its temperatures of decomposition were a mean 219 K from the published ones (42% of the absolute temperature; +162 K with its sign), or 120 K (23%; +40 K) if their carbon can become graphite, against 85 K for guessing their median. Many of the published ones are only upper bounds, and one is disputed. On the old cases, which are no test of the changes, it grew the metal in 19 of the 24 that did (RPBE in 4, and rev-vdW-DF2 in 2 if every adsorbate crowds every other), and wrongly in 3 of the 11 that didn't. It was off by 78 K (16%; +58 K) in 18 lowest reported temperatures of growth, against 47 K for guessing, and by 267 K (50%; +255 K) in 8 of decomposition, or 126 K (24%; +37 K) with graphite, against 86 K. Temperatures outside 50 to 650 °C count as those ends, and without graphite 9 of the 15 precursors didn't decompose below 650 °C. Most of the processes that grew the metal burn the ligands of Ru, Rh or Ir, and none confirms the model's growth from a chloride, or of a silicide or an aluminide.", "Against the tabulated enthalpies of 26 whole reactions of 12 precursors (halides, carbonyls and RuO₄), for each molecule of precursor, the mean absolute error was 1.57 eV (47% of the mean size) in rev-vdW-DF2, 1.59 (47%) in r²SCAN+rVV10, 1.94 (57%) in optB88-vdW and 1.76 (52%) in RPBE. Every one was too far uphill in every method, so the methods' spread doesn't show this error. VASP repeated three of them in all but RPBE, and was a further 0.05 to 0.36 eV uphill (2% to 13% of the error). In rev-vdW-DF2, 93 differences between them of over 0.3 eV (5.1 on average) were 15% off, and 95% had the right sign. So rev-vdW-DF2 missed our pass mark (0.5 eV and 15%). For 3 that burn two precursors' ligands, the mean absolute error was 5.53 eV (8.9% of the mean size) in rev-vdW-DF2, 4.46 (7.1%) in r²SCAN+rVV10, 5.67 (9.1%) in optB88-vdW and 4.88 (7.8%) in RPBE. So rev-vdW-DF2 missed our pass mark (the same).", "Against 15 barriers of small molecules on Ru, Rh, Ir and NiAl, derived from measurements (three are those of functionals that match molecular beams, one of them RPBE), the mean absolute error was 0.41 eV (46% of the mean size) in rev-vdW-DF2, 0.50 (55%) in r²SCAN+rVV10, 0.35 (39%) in optB88-vdW and 0.16 (18%) in RPBE. On average rev-vdW-DF2 put the 7 from the gas 0.56 eV (77%) too low, the 5 splittings on the surface 0.29 eV (31%) too low and the 3 recombinations 0.28 eV (22%) too high. In rev-vdW-DF2, 29 differences between them of over 0.2 eV (0.87 on average) were 58% off, and 86% had the right sign. So rev-vdW-DF2 missed our pass mark (0.2 eV and 25%, with differences under 50% off and 85% right in sign). RPBE met it. Trends between faces are barely tested. No measured case had a halogen, a precursor or a large ligand, or was on Mo or a silicide.", "Against 9 binding energies of H, O and small molecules on Ru, Rh and Ir, derived from measurements, the mean absolute error was 0.33 eV (29% of the mean size) in rev-vdW-DF2, 0.49 (43%) in r²SCAN+rVV10, 0.33 (29%) in optB88-vdW and 0.29 (25%) in RPBE. In rev-vdW-DF2, all of them were too strong. RPBE's error is mostly that of NH₃ and two alkanes, which it binds too weakly or not at all. In rev-vdW-DF2, 7 differences between them of over 0.2 eV (0.61 on average) were 25% off, and 100% had the right sign. So rev-vdW-DF2 missed our pass mark (0.2 eV and 25%, with differences under 50% off and 85% right in sign). Trends between faces are barely tested. No measured case had a halogen, a precursor or a large ligand, or was on Mo or a compound."], "this_network": {"fragments": 48, "steps": {"with a saddle": 69, "with an estimated top": 3, "dropped, since a fragment of theirs falls apart by itself": 1, "left out for want of a value": 1}, "layers": 11, "left_out": ["SiBr* + H* → HBr* + Si*"]}, "how_steps_are_given": "Each functional's list is the reaction energy and the barrier (electronic, in eV), and log10 of the rate constant per second at 200, 300 and 400 °C. All are for the bare face, and count from reactants that lie apart, so crowding changes them. A rate is the constant times each reactant's coverage, and a landing's is for one site at its dose's pressure. The bonds and the prefactor are rev-vdW-DF2's, and the prefactor goes with the electronic barrier at 300 °C. The lists of fastest steps rank only scissions, chosen transfers and desorption, and not additions or most other reverse steps, which may be faster.", "cycle": {"simulation": "rev-vdW-DF2's at 250 °C", "outcome": "self-limited growth, off the film's composition, with solid C favoured", "its last cycle's balance for each Mo atom, to two figures, without traces but with side reactions, which an endless supply of gas can make huge": "MoBr4(g) + 3.6 SiH3CH3(g) → MoSi2(s) + 0.8 SiBr3CH3(g) + 0.74 SiBr2(g) + 1.4 C2H2(g) + 8.1 H2(g)", "route": "One closed route along that cycle's net flows, for one unit of MoSi2. Others run beside it, so its net reaction needn't be the balance.", "net": {"reaction": "MoBr4(g) + 10/3 SiH3CH3(g) → MoSi2(s) + 4/3 SiBr3CH3(g) + C2H2(g) + 7 H2(g)", "electronic energy, and free energy at 200, 300 and 400 °C with each gas at 1 bar, in eV": {"rev-vdW-DF2": [-0.3, -3.21, -3.69, -4.2], "r²SCAN+rVV10": [0.3, -2.62, -3.1, -3.6], "optB88-vdW": [0.32, -2.59, -3.08, -3.58], "RPBE": [0.62, -2.29, -2.78, -3.28]}, "agreement": "The functionals agree on the sign at 300 °C, where they differ by up to 0.91 eV, or 29% of its mean size.", "by_other_methods": {"about": "Enthalpy at 298 K, partly from measurement. The gases and the solid's free atoms are in each method, in Gaussians, with rev-vdW-DF2's vibrations. The atoms condense by their elements' measured enthalpies of sublimation (CRC Handbook, 2000), and a compound forms from its elements in rev-vdW-DF2. It has no spin–orbit coupling, whose lowering of a heavy atom would put deposition further downhill. No rate or simulation uses it. Against the tabulated enthalpies of 12 reductions of gaseous halides and oxides by H₂, the mean absolute error was 0.46 eV (20% of the mean size) in ωB97M-V, 0.55 (23%) in ωB97M(2) and 0.35 (15%) in CCSD(T). So ωB97M-V missed our pass mark (0.5 eV and 15%). On the 26 reactions by which the slabs' methods were checked, the mean absolute error was 0.72 eV (21% of the mean size) in ωB97M-V, 0.85 (25%) in ωB97M(2) and 0.32 (9.4%) in CCSD(T). On the 3 that burn ligands, the mean absolute error was 1.68 eV (2.7% of the mean size) in ωB97M-V, 1.68 (2.7%) in ωB97M(2) and 0.32 (2.1%) in CCSD(T) (on the 1 that gave a value). No scored case had Rh or Ir.", "enthalpy_at_25_°C_eV": {"CCSD(T)": -1.9, "ωB97M-V": -1.6, "ωB97M(2)": -1.31}}}, "doses": [{"dose": "MoBr4", "sum": "MoBr4(g) + 4/3 SiCH3* + 3/5 Si* → 1/5 Mo5Si3(s) + 4/3 SiBr3CH3(g)", "steps": [{"step": "MoBr4(g) → MoBr4*", "rev-vdW-DF2": [-3.6, 0.0, 3.6, 3.6, 3.5], "r²SCAN+rVV10": [-3.33, 0.0, 3.6, 3.6, 3.5], "optB88-vdW": [-3.52, 0.0, 3.6, 3.6, 3.5], "RPBE": [-1.73, 0.0, 3.6, 3.6, 3.5]}, {"step": "MoBr4* → MoBr3* + Br*, with no saddle by assumption", "note": "Many starts of MoBr4* fell apart as they relaxed on the learned potential PET-MAD, so the simulation lets it split and rejoin with no saddle, beside any path that has one. DFT didn't test that.", "reaction_energy_eV": {"rev-vdW-DF2": -0.58, "r²SCAN+rVV10": -0.58, "optB88-vdW": -0.52, "RPBE": -0.5}}, {"step": "MoBr3* → MoBr2* + Br*", "rev-vdW-DF2": [0.01, 0.18, 10.6, 10.9, 11.1], "r²SCAN+rVV10": [0.03, 0.22, 10.1, 10.5, 10.8], "optB88-vdW": [0.02, 0.16, 10.8, 11.1, 11.3], "RPBE": [-0.09, 0.12, 11.2, 11.4, 11.6], "bonds_at_the_saddle": "Mo–Br 4.12 Å", "log10_prefactor": 12.5}, {"step": "MoBr2* → MoBr* + Br*", "rev-vdW-DF2": [0.3, 0.4, 8.6, 9.3, 9.9], "r²SCAN+rVV10": [0.32, 0.45, 8.0, 8.9, 9.4], "optB88-vdW": [0.3, 0.37, 8.8, 9.5, 10.0], "RPBE": [0.06, 0.22, 10.4, 10.9, 11.2], "bonds_at_the_saddle": "Mo–Br 3.88 Å", "log10_prefactor": 12.8}, {"step": "MoBr* → Mo* + Br*", "rev-vdW-DF2": [0.85, 0.85, 3.4, 5.0, 6.1], "r²SCAN+rVV10": [0.94, 0.96, 2.2, 4.0, 5.3], "optB88-vdW": [0.87, 0.87, 3.2, 4.9, 6.0], "RPBE": [1.0, 1.03, 1.5, 3.4, 4.8], "bonds_at_the_saddle": "Mo–Br 4.01 Å", "log10_prefactor": 12.5}, {"step": "SiCH3* + Br* → SiBrCH3*", "times": "4/3", "rev-vdW-DF2": [0.08, 0.26, 9.6, 10.1, 10.4], "r²SCAN+rVV10": [0.12, 0.35, 8.6, 9.3, 9.7], "optB88-vdW": [0.03, 0.22, 10.0, 10.4, 10.7], "RPBE": [0.12, 0.32, 8.9, 9.5, 9.9], "bonds_at_the_saddle": "Si–Br 2.87 Å", "log10_prefactor": 12.4}, {"step": "SiBrCH3* + Br* → SiBr2CH3*", "times": "4/3", "rev-vdW-DF2": [0.01, 0.22, 10.5, 10.9, 11.2], "r²SCAN+rVV10": [0.04, 0.28, 9.9, 10.4, 10.8], "optB88-vdW": [-0.02, 0.19, 10.9, 11.2, 11.5], "RPBE": [0.04, 0.27, 10.0, 10.5, 10.8], "bonds_at_the_saddle": "Si–Br 3.23 Å", "log10_prefactor": 12.8}, {"step": "SiBr2CH3* + Br* → SiBr3CH3*", "times": "4/3", "note": "Its top is the highest of several saddles.", "rev-vdW-DF2": [1.31, 1.49, -3.9, -1.1, 0.9], "r²SCAN+rVV10": [1.17, 1.44, -3.3, -0.6, 1.3], "optB88-vdW": [1.26, 1.46, -3.6, -0.8, 1.1], "RPBE": [0.98, 1.36, -2.4, 0.1, 1.9], "bonds_at_the_saddle": "Si–Br 2.36 Å", "log10_prefactor": 12.0}, {"step": "SiBr3CH3* → SiBr3CH3(g)", "times": "4/3", "rev-vdW-DF2": [0.65, 0.65, 10.5, 11.5, 12.2], "r²SCAN+rVV10": [0.69, 0.69, 10.1, 11.2, 11.9], "optB88-vdW": [0.72, 0.72, 9.7, 10.9, 11.7], "RPBE": [-0.37, 0.0, 13.0, 13.1, 13.1], "log10_prefactor": 17.2}, {"step": "Mo* → Mo(s)", "reaction_energy_eV": {"rev-vdW-DF2": -1.19, "r²SCAN+rVV10": -1.27, "optB88-vdW": -1.19, "RPBE": -1.09}}, {"step": "1/2 Mo(s) + Si* → 1/2 MoSi2(s)", "times": "2", "reaction_energy_eV": {"rev-vdW-DF2": -0.33, "r²SCAN+rVV10": -0.4, "optB88-vdW": -0.3, "RPBE": -0.4}}, {"step": "5/7 MoSi2(s) → 1/7 Mo5Si3(s) + Si*", "times": "7/5", "reaction_energy_eV": {"rev-vdW-DF2": 0.2, "r²SCAN+rVV10": 0.25, "optB88-vdW": 0.17, "RPBE": 0.26}}]}, {"dose": "SiH3CH3", "sum": "1/5 Mo5Si3(s) + 10/3 SiH3CH3(g) → MoSi2(s) + C2H2(g) + 4/3 SiCH3* + 7 H2(g) + 3/5 Si*", "steps": [{"step": "SiH3CH3(g) → SiH3CH3*", "times": "10/3", "rev-vdW-DF2": [-1.43, 0.0, 5.1, 5.0, 5.0], "r²SCAN+rVV10": [-1.54, 0.0, 5.1, 5.0, 5.0], "optB88-vdW": [-1.3, 0.0, 5.1, 5.0, 5.0], "RPBE": [-0.75, 0.0, 5.1, 5.0, 5.0]}, {"step": "SiH3CH3* → SiH2CH3* + H*", "times": "10/3", "rev-vdW-DF2": [0.02, 0.31, 10.1, 10.6, 10.9], "r²SCAN+rVV10": [-0.05, 0.26, 10.6, 11.0, 11.3], "optB88-vdW": [0.14, 0.38, 9.3, 10.0, 10.4], "RPBE": [0.09, 0.31, 10.0, 10.5, 10.9], "bonds_at_the_saddle": "Si–H 1.82 Å", "log10_prefactor": 13.3}, {"step": "SiH2CH3* → SiHCH3* + H*", "times": "10/3", "rev-vdW-DF2": [0.12, 0.12, 11.7, 12.0, 12.2], "r²SCAN+rVV10": [0.15, 0.15, 11.3, 11.7, 11.9], "optB88-vdW": [0.13, 0.13, 11.5, 11.8, 12.0], "RPBE": [0.15, 0.15, 11.3, 11.6, 11.9], "bonds_at_the_saddle": "Si–H 2.34 Å", "log10_prefactor": 13.0}, {"step": "SiHCH3* → SiCH3* + H*", "times": "10/3", "rev-vdW-DF2": [0.25, 0.25, 10.7, 11.3, 11.6], "r²SCAN+rVV10": [0.23, 0.23, 11.0, 11.5, 11.8], "optB88-vdW": [0.31, 0.31, 10.1, 10.8, 11.2], "RPBE": [0.3, 0.3, 10.2, 10.8, 11.3], "bonds_at_the_saddle": "Si–H 2.45 Å", "log10_prefactor": 13.5}, {"step": "SiCH3* → CH3* + Si*", "times": "2", "rev-vdW-DF2": [0.12, 1.04, 1.6, 3.5, 4.8], "r²SCAN+rVV10": [0.2, 1.16, 0.2, 2.4, 3.8], "optB88-vdW": [0.17, 1.1, 1.0, 3.0, 4.3], "RPBE": [0.26, 1.19, 0.0, 2.2, 3.7], "bonds_at_the_saddle": "C–Si 2.21 Å", "log10_prefactor": 12.6}, {"step": "1/7 Mo5Si3(s) + Si* → 5/7 MoSi2(s)", "times": "7/5", "reaction_energy_eV": {"rev-vdW-DF2": -0.2, "r²SCAN+rVV10": -0.25, "optB88-vdW": -0.17, "RPBE": -0.26}}, {"step": "CH3* → CH2* + H*", "times": "2", "rev-vdW-DF2": [0.63, 0.87, 3.8, 5.2, 6.2], "r²SCAN+rVV10": [0.65, 0.94, 3.1, 4.6, 5.7], "optB88-vdW": [0.71, 0.94, 3.0, 4.5, 5.6], "RPBE": [0.88, 1.08, 1.6, 3.4, 4.6], "bonds_at_the_saddle": "C–H 1.76 Å", "log10_prefactor": 12.8}, {"step": "CH2* → CH* + H*", "times": "2", "rev-vdW-DF2": [0.31, 0.49, 9.0, 9.8, 10.3], "r²SCAN+rVV10": [0.35, 0.58, 8.0, 8.9, 9.5], "optB88-vdW": [0.41, 0.54, 8.5, 9.3, 9.9], "RPBE": [0.45, 0.58, 8.1, 9.0, 9.6], "bonds_at_the_saddle": "C–H 1.82 Å", "log10_prefactor": 14.1}, {"step": "2 CH* → C2H2*", "rev-vdW-DF2": [-0.38, 0.58, 6.7, 7.8, 8.6], "r²SCAN+rVV10": [-0.45, 0.61, 6.4, 7.6, 8.4], "optB88-vdW": [-0.4, 0.62, 6.4, 7.6, 8.4], "RPBE": [-0.45, 0.59, 6.7, 7.8, 8.6], "bonds_at_the_saddle": "C–C 2.16 Å", "log10_prefactor": 13.0}, {"step": "C2H2* → C2H2(g)", "rev-vdW-DF2": [2.3, 2.3, -6.9, -2.8, 0.1], "r²SCAN+rVV10": [2.41, 2.41, -8.1, -3.8, -0.7], "optB88-vdW": [2.2, 2.2, -5.9, -1.9, 0.9], "RPBE": [1.65, 1.65, 0.0, 3.0, 5.0], "log10_prefactor": 17.4}, {"step": "2 H* → H2*", "times": "7", "rev-vdW-DF2": [-0.2, 0.04, 13.0, 13.1, 13.1], "r²SCAN+rVV10": [-0.16, 0.1, 13.0, 13.1, 13.1], "optB88-vdW": [-0.27, 0.0, 13.0, 13.1, 13.1], "RPBE": [-0.3, 0.0, 13.0, 13.1, 13.1], "bonds_at_the_saddle": "H–H 1.39 Å", "log10_prefactor": 13.4}, {"step": "H2* → H2(g)", "times": "7", "rev-vdW-DF2": [0.38, 0.38, 11.6, 12.2, 12.5], "r²SCAN+rVV10": [0.45, 0.45, 10.9, 11.5, 12.0], "optB88-vdW": [0.32, 0.32, 12.2, 12.6, 12.9], "RPBE": [0.16, 0.16, 13.0, 13.1, 13.1], "log10_prefactor": 15.5}]}]}, "competing_reactions": {"fastest_steps_of_each_reactant_and_ligand": {"MoBr4*": [{"step": "MoBr4* → MoBr3* + Br*, with no saddle by assumption", "values": "as above"}, {"step": "MoBr4* → MoBr3* + Br*", "rev-vdW-DF2": [-0.58, 0.17, 11.0, 11.3, 11.6], "r²SCAN+rVV10": [-0.58, 0.17, 11.0, 11.3, 11.5], "optB88-vdW": [-0.52, 0.23, 10.4, 10.8, 11.1], "RPBE": [-0.5, 0.31, 9.5, 10.0, 10.4], "bonds_at_the_saddle": "Mo–Br 2.91 Å", "log10_prefactor": 12.8}, {"step": "MoBr4* + Si* → MoBr3* + SiBr*", "rev-vdW-DF2": [-0.31, 0.48, 7.5, 8.5, 9.1], "r²SCAN+rVV10": [-0.37, 0.53, 7.1, 8.1, 8.8], "optB88-vdW": [-0.32, 0.45, 7.9, 8.8, 9.4], "RPBE": [-0.51, 0.42, 8.2, 9.0, 9.6], "bonds_at_the_saddle": "Mo–Br 3.81 Å, Br–Si 2.80 Å", "log10_prefactor": 12.7}, {"step": "MoBr4* → MoBr4(g)", "rev-vdW-DF2": [3.6, 3.6, -18.9, -12.4, -7.8], "r²SCAN+rVV10": [3.33, 3.33, -16.0, -10.0, -5.8], "optB88-vdW": [3.52, 3.52, -18.0, -11.7, -7.2], "RPBE": [1.73, 1.73, 1.1, 4.1, 6.2], "log10_prefactor": 19.3}], "SiH3CH3*": [{"step": "SiH3CH3* → SiH2CH3* + H*", "values": "as above"}, {"step": "SiH3CH3* → SiH3* + CH3*", "rev-vdW-DF2": [0.18, 0.89, 3.2, 4.8, 5.9], "r²SCAN+rVV10": [0.16, 0.88, 3.3, 4.9, 6.0], "optB88-vdW": [0.22, 0.96, 2.4, 4.2, 5.4], "RPBE": [0.23, 0.99, 2.2, 3.9, 5.2], "bonds_at_the_saddle": "C–Si 2.26 Å", "log10_prefactor": 12.6}, {"step": "SiH3CH3* → SiH3CH3(g)", "rev-vdW-DF2": [1.43, 1.43, 2.0, 4.6, 6.3], "r²SCAN+rVV10": [1.54, 1.54, 0.7, 3.5, 5.4], "optB88-vdW": [1.3, 1.3, 3.4, 5.7, 7.3], "RPBE": [0.75, 0.75, 9.2, 10.5, 11.4], "log10_prefactor": 17.1}]}, "the_precursor_alone": {"about": "One dose and purge of the precursor on the clean face at 400 °C, in rev-vdW-DF2's simulation.", "gases_given_off_less_taken_up_per_nm2": {"MoBr4(g)": -6.1, "SiBr4(g)": 3.8, "Br2(g)": 1.0, "MoBr3(g)": 0.0093, "Br(g)": 0.0078}, "left_on_each_nm2": {"Br*": 3.0, "MoBr3*": 1.3, "MoBr2*": 0.17}, "doubt": "For its gases to leave at 400 °C, the model's crowding has to weaken their binding: Br2's by at least 1.2 eV. On a real face they may stay, or react in another way.", "one_of_its_routes": "MoBr4(g) → MoBr3* + Br*", "steps": [{"step": "MoBr4(g) → MoBr4*", "values": "as above"}, {"step": "MoBr4* → MoBr3* + Br*, with no saddle by assumption", "values": "as above"}]}, "by_thermodynamics": {"about": "Each reactant's most favourable overall reaction by itself or with the film, whatever its rate, among the calculated solids and this network's gases, by rev-vdW-DF2's free energy at 300 °C.", "MoBr4": {"reaction": "1/5 Mo3Si(s) + MoBr4(g) → 8/5 MoBr2(s) + 1/5 SiBr4(g)", "electronic energy, and free energy at 200, 300 and 400 °C with each gas at 1 bar, in eV": {"rev-vdW-DF2": [-2.24, -1.24, -1.04, -0.85], "r²SCAN+rVV10": [-2.16, -1.15, -0.96, -0.76], "optB88-vdW": [-2.36, -1.35, -1.16, -0.96], "RPBE": [-0.94, 0.06, 0.26, 0.45]}, "agreement": "The functionals disagree on the sign at 300 °C, where they differ by up to 1.42 eV, or 166% of its mean size."}, "SiH3CH3": {"reaction": "11/4 Mo3Si(s) + SiH3CH3(g) → 5/4 Mo5Si3(s) + Mo2C(s) + 3 H2(g)", "electronic energy, and free energy at 200, 300 and 400 °C with each gas at 1 bar, in eV": {"rev-vdW-DF2": [-0.38, -1.69, -1.89, -2.1], "r²SCAN+rVV10": [-0.08, -1.39, -1.59, -1.8], "optB88-vdW": [-0.2, -1.51, -1.71, -1.92], "RPBE": [0.13, -1.18, -1.38, -1.59]}, "agreement": "The functionals agree on the sign at 300 °C, where they differ by up to 0.51 eV, or 31% of its mean size."}}, "decomposition_in_the_gas": {"method": "Single points in Gaussian bases in our DFT code, on PBE0-D3(BJ) structures, for the single steps that a search with the learned potential OrbMol-v2 found likeliest. Saddles have transition-state theory's rates, and bonds that break without one a ceiling, from rejoining at every collision. The rates are for 10 Pa of the vapour in 100 Pa of N2, and are forward ones alone, so less is lost where the products rejoin. Surfaces, chains and routes of several steps aren't counted, and can be far faster. Against 5 measured rates of silanes' and aluminium alkyls' eliminations at high pressure, the rates were off by a mean factor of 18.1 in ωB97M-V, 19.8 in PBE0-D3(BJ) and 86.0 in r²SCAN-D4. As free-energy barriers, in ωB97M-V, 8 differences between them of over 0.2 eV (0.68 on average) were 29% off, and 100% had the right sign. So ωB97M-V missed our pass mark (tenfold, with differences under 50% off and 85% right in sign). No transition metal's rate was checked, nor the slowing at low pressure. These rates aren't in the simulation.", "MoBr4": {"fastest_at_400_°C": "MoBr4 → MoBr3 + Br", "log10 of a ceiling on the calculated channels' forward rate per second at 200, 300 and 400 °C": {"ωB97M-V": [-12.1, -7.7, -4.7], "PBE0-D3(BJ)": [-14.4, -9.6, -6.3], "r²SCAN-D4": [-16.7, -11.4, -7.8], "ωB97M(2)": [-14.8, -9.8, -6.5], "CCSD(T)": [-13.7, -9.0, -5.8]}}, "SiH3CH3": {"fastest_at_400_°C": "SiH3CH3 → SiHCH3 + H2", "doubts": ["This molecule is one of the check's. At 915 °C and high pressure, ωB97M-V's rate for single molecules is 1.8 times too slow."], "log10 of the calculated channels' forward rate per second at 200, 300 and 400 °C": {"ωB97M-V": [-14.1, -9.2, -5.7], "PBE0-D3(BJ)": [-12.9, -8.2, -4.9], "r²SCAN-D4": [-12.6, -7.9, -4.7], "ωB97M(2)": [-15.1, -10.0, -6.4], "CCSD(T)": [-14.6, -9.5, -6.0]}}}}, "simulated_growth": {"about": "Simulated every 25 °C. Growth is the metal's atoms a nm² in the last cycle, and counts from 0.15. It's unlimited, as in chemical vapour deposition, if it's over 30 or if a dose of the precursor by itself still deposits over a quarter as much after 200 to 1,900 s of it, on the shared steps, which lack any traps or routes that this cycle's add. That deposit may then still be changing, by tenfold or more. What one reactant deposits otherwise is named at about that share, and etching is a net loss of the metal. Such rates assume an endless supply of gas. Self-limited growth needn't be saturated, since the cycle may clear the residues that stop a reactant by itself. A window is where growth is self-limited, the metal's share of the deposit is within 9 at.% of the film's, the precursor doesn't go on depositing with its residues, and no foreign solid is named. One is named only if it's favoured at the end of every dose (in unlimited growth, of the precursor's), among the elements and the incomplete set of compounds, nearly all binary, that were calculated. The face also has to hold over one atom a nm² of each of its foreign elements, even if only in whole ligands, so a solid may be favoured within a window too. Of several, the one that gains most for each of its atoms is named, though another may be more stable. Where the cycles swing, and no solid passes that test in all of them, one that passes it in over half of them is named. All four functionals put every checked deposition from a halide, a carbonyl or RuO4 too far uphill, by about half of its enthalpy's mean size, so a lack of growth, or etching, may be false even where they agree.", "doubt": "Any metal from the precursor by itself grows at this compound face's rates, though it would soon cover the face, so such growth may be false. MoBr3 leaves as fast as its vapour pressure in the model allows at 400 to 425 °C in r²SCAN+rVV10. That rate is an upper bound, and the pressure can be several powers of ten off, so any etching, onset or end of growth there is unsure. At 50 °C in rev-vdW-DF2 the cycles don't settle, but swing, and their mean is given. Such swings need the model's uniform layer, and may not be real. In rev-vdW-DF2 at 200 to 225 and 275 to 400 °C a dose converts or removes nearly all of the main solid in the one layer within reach, so with a deeper reach it might go on.", "rev-vdW-DF2": {"outcomes": {"50 °C": "no growth of Mo3Si, with solid C favoured", "75 to 175 °C": "self-limited growth, off the film's composition, with solid C favoured", "200 °C": "self-limited growth, with solid C favoured; a dose converts or removes nearly all of the main solid within reach, so the amounts may depend on that assumed depth", "225 °C": "self-limited growth, off the film's composition, with solid C favoured; a dose converts or removes nearly all of the main solid within reach, so the amounts may depend on that assumed depth", "250 °C": "self-limited growth, off the film's composition, with solid C favoured", "275 to 475 °C": "self-limited growth, off the film's composition, with solid C favoured; a dose converts or removes nearly all of the main solid within reach, so the amounts may depend on that assumed depth", "500 to 625 °C": "unlimited growth, off the film's composition, with solid C favoured; a dose converts or removes nearly all of the main solid within reach, so the amounts may depend on that assumed depth", "650 °C": "unlimited growth, off the film's composition, with solid C favoured"}, "°C": [100, 150, 200, 250, 300, 350, 400], "Mo in a cycle": [1.8, 1.1, 4.3, 7.3, 12, 13, 17], "Si in a cycle": [0.063, 0.11, 2.1, 14, 25, 27, 35], "Mo from the precursor alone": [0.0095, 0, 0.0078, 0, 0.013, 0.091, 0.5], "still_changing_in_the_last_cycle": "100 °C", "where_the_layer_swings_from_cycle_to_cycle_so_that_the_last_ones'_mean_is_given": "50 °C", "at_50_°C_where_the_cycles_give_no_growth": {"left_on_each_nm2": {"SiCH3*": 6.7, "MoBr3*": 2.5, "MoBr2*": 0.28}}}, "r²SCAN+rVV10": {"outcomes": {"50 to 100 °C": "no growth of Mo3Si, with solid C favoured", "125 °C": "self-limited growth, with solid C favoured", "150 to 200 °C": "no growth of Mo3Si, with solid C favoured", "225 to 400 °C": "self-limited growth, off the film's composition, with solid C favoured", "425 to 650 °C": "self-limited growth, off the film's composition, with solid C favoured; a dose converts or removes nearly all of the main solid within reach, so the amounts may depend on that assumed depth"}, "°C": [100, 150, 200, 250, 300, 350, 400], "Mo in a cycle": [0, 0, 0.11, 1.1, 4.7, 5.7, 9.6], "Si in a cycle": [0.01, 0.016, 0.22, 2.2, 9.5, 11, 19], "Mo from the precursor alone": [0, 0, 0, 0.0055, 0, 0, -0.011], "earlier_cycles_that_did_grow_where_the_last_doesn't,_if_ten_or_more": {"150 °C": 42, "175 °C": 10}, "at_100_°C_where_the_cycles_give_no_growth": {"left_on_each_nm2": {"SiCH3*": 6.7, "MoBr3*": 2.5, "C2*": 0.55, "MoBr2*": 0.078}, "most_limiting_step": "SiCH3* → CH3* + Si*, in the dose and purge of SiH3CH3. Its barrier on the bare face is 1.16 eV. Made ten times faster both ways, it raises the growth a few cycles later from 0.00079 to 0.015, the most of 19 tried that pile up no residue. Over the last 20 of 200 more cycles the mean growth is 0.0082 with that haste, and 0.00075 without."}}, "optB88-vdW": {"outcomes": {"50 °C": "no growth of Mo3Si, with solid C favoured", "75 to 175 °C": "self-limited growth, off the film's composition, with solid C favoured", "200 °C": "self-limited growth, with solid C favoured", "225 °C": "self-limited growth, off the film's composition, with solid C favoured", "250 to 550 °C": "self-limited growth, off the film's composition, with solid C favoured; a dose converts or removes nearly all of the main solid within reach, so the amounts may depend on that assumed depth", "575 to 650 °C": "unlimited growth, off the film's composition, with solid C favoured; a dose converts or removes nearly all of the main solid within reach, so the amounts may depend on that assumed depth"}, "°C": [100, 150, 200, 250, 300, 350, 400], "Mo in a cycle": [2.0, 2.1, 4.2, 8.2, 12, 15, 18], "Si in a cycle": [0.013, 0.084, 1.4, 16, 24, 30, 36], "Mo from the precursor alone": [0.013, 0.0063, 0.0054, 0, 0, 0.011, 0.073], "at_50_°C_where_the_cycles_give_no_growth": {"left_on_each_nm2": {"SiCH3*": 6.7, "MoBr3*": 1.9, "MoBr2*": 1.0}, "most_limiting_step": "MoBr* → Mo* + Br*, in the dose and purge of MoBr4. Its barrier on the bare face is 0.87 eV. Made ten times faster both ways, it raises the growth a few cycles later from 0.079 to 0.23, the most of 9 tried that pile up no residue. Over the last 20 of 200 more cycles the mean growth is 0.23 with that haste, and 0.079 without. It makes a bare adatom, which real growth may not need."}}, "RPBE": {"outcomes": {"50 to 75 °C": "no growth of Mo3Si, with solid C favoured", "100 to 125 °C": "self-limited growth, off the film's composition, with solid C favoured", "150 °C": "self-limited growth, with solid C favoured", "175 °C": "self-limited growth, off the film's composition, with solid C favoured", "200 to 400 °C": "self-limited growth, off the film's composition, with solid C favoured; a dose converts or removes nearly all of the main solid within reach, so the amounts may depend on that assumed depth", "425 to 500 °C": "self-limited growth, off the film's composition; a dose converts or removes nearly all of the main solid within reach, so the amounts may depend on that assumed depth", "525 to 650 °C": "etching; a dose converts or removes nearly all of the main solid within reach, so the amounts may depend on that assumed depth"}, "°C": [100, 150, 200, 250, 300, 350, 400], "Mo in a cycle": [0.44, 2.1, 5.4, 9.4, 9.9, 9.8, 9.4], "Si in a cycle": [0.0084, 0.72, 11, 19, 20, 20, 19], "Mo from the precursor alone": [0.028, 0, 0, 0, -0.038, "etches all within reach", "etches all within reach"], "at_75_°C_where_the_cycles_give_no_growth": {"left_on_each_nm2": {"SiCH3*": 6.6, "MoBr2*": 1.8, "Br*": 1.1, "MoBr*": 0.61}, "most_limiting_step": "MoBr* → Mo* + Br*, in the dose and purge of SiH3CH3. Its barrier on the bare face is 1.03 eV. Made ten times faster both ways, it raises the growth a few cycles later from 0.047 to 0.26, the most of 7 tried that pile up no residue. Over the last 20 of 200 more cycles the mean growth is 0.26 with that haste, and 0.047 without. It makes a bare adatom, which real growth may not need."}}, "rev-vdW-DF2, if every adsorbate crowds every other": {"50 to 75 °C": "no growth of Mo3Si, with solid C favoured", "100 to 125 °C": "self-limited growth, off the film's composition, with solid C favoured", "150 °C": "self-limited growth, off the film's composition", "175 to 200 °C": "self-limited growth, off the film's composition, with solid C favoured", "225 to 250 °C": "self-limited growth, off the film's composition, with solid C favoured; a dose converts or removes nearly all of the main solid within reach, so the amounts may depend on that assumed depth", "275 to 450 °C": "self-limited growth, off the film's composition; a dose converts or removes nearly all of the main solid within reach, so the amounts may depend on that assumed depth", "475 to 650 °C": "no growth of Mo3Si"}, "rev-vdW-DF2, if a metal atom can join or leave the film with one halogen, as at a kink": {"50 to 175 °C": "self-limited growth, off the film's composition, with solid C favoured", "200 °C": "self-limited growth, with solid C favoured; a dose converts or removes nearly all of the main solid within reach, so the amounts may depend on that assumed depth", "225 to 475 °C": "self-limited growth, off the film's composition, with solid C favoured; a dose converts or removes nearly all of the main solid within reach, so the amounts may depend on that assumed depth", "500 to 625 °C": "unlimited growth, off the film's composition, with solid C favoured; a dose converts or removes nearly all of the main solid within reach, so the amounts may depend on that assumed depth", "650 °C": "unlimited growth, off the film's composition, with solid C favoured"}}, "one_simulated_cycle": {"about": "Cycle 13 of rev-vdW-DF2's simulation at 250 °C, on each nm². Only the largest amounts are given.", "doses": [{"dose": "MoBr4", "gases_given_off_less_taken_up": {"MoBr4(g)": -7.3, "SiBr2(g)": 5.2, "SiBr3CH3(g)": 2.9, "SiBr4(g)": 0.18}, "left_after_its_purge": {"C2*": 7.4, "SiBr3*": 3.0}, "change_in_solids": {"MoSi2(s)": -2.6, "Mo5Si3(s)": 2.0}}, {"dose": "SiH3CH3", "gases_given_off_less_taken_up": {"H2(g)": 59, "SiH3CH3(g)": -26, "C2H2(g)": 9.9, "SiBr3CH3(g)": 2.9, "CH3(g)": 0.23, "SiBr2(g)": 0.12, "SiBr4(g)": 0.024}, "left_after_its_purge": {"Si*": 9.2, "C2*": 7.4, "SiCH3*": 2.9}, "change_in_solids": {"MoSi2(s)": 9.8, "Mo5Si3(s)": -2.0}}]}, "simulated_window_up_to_400_°C": {"rev-vdW-DF2": "none", "r²SCAN+rVV10": "none", "optB88-vdW": "none", "RPBE": "none", "agreement": "No functional has one.", "rev-vdW-DF2, if every adsorbate crowds every other": "none", "rev-vdW-DF2, if the steps whose tops weren't found have no barrier": "none", "rev-vdW-DF2, if a metal atom can join or leave the film with one halogen, as at a kink": "none", "self-limited growth, without the window's other conditions": {"rev-vdW-DF2": "75 to 400 °C", "r²SCAN+rVV10": "125 and 225 to 400 °C", "optB88-vdW": "75 to 400 °C", "RPBE": "100 to 400 °C"}}}